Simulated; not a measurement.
{"formula": "Sr2BiSbSe5", "space_group": "Cmc2_1", "property": "relaxed structure and formation energy", "method": {"name": "r²SCAN+rVV10", "program": "dft"}, "notes": ["A learned potential took the relaxation's first steps, and DFT finished it. No distortion of lower symmetry was looked for, except any that an order of spins or orbitals brings, so the crystal may be unstable against one.", "The values with spin–orbit coupling rest on a further run, with no atom moved. All the others leave it out. In our tests on four compounds of Pb, formation energies lay 0.12 eV per atom below measured enthalpies on average without the coupling, and 0.03 below with it. The states at the Fermi level that it has with the coupling are averaged over about 0.1 eV.", "The hull is built from a list of measured and predicted phases of these elements, in the same method. Most of those were relaxed by a learned potential and then loosely by DFT, which in a few left the potential's cell as it was.", "Without spin–orbit coupling, which lowers free atoms of Tl, Pb, Bi and Po, the cohesive energy is too high.", "A label such as Sr1 counts that element's sites, in the structure's order.", "Our list of phases has no other structure of this formula, so none was compared.", "Without spin–orbit coupling, the gap in r²SCAN+rVV10 of a compound of Pb, Bi or Po can be far wider than the real one, as it is in PbTe and Bi₂Te₃.", "With spin–orbit coupling a gap in r²SCAN+rVV10 is usually too narrow, so it needn't be nearer the real one than the gap without."], "caution": "Some of these results are doubtful; see the notes after them.", "values": {"formation_energy_eV_per_atom": -1.182, "energy_above_hull_meV_per_atom": 89, "cohesive_energy_eV_per_atom": 3.71, "band_gap_eV": 0.17, "gap_is_direct": false, "least_direct_gap_eV": 0.32, "density_g_per_cm3": 5.74, "volume_Å3_per_atom": 28.97, "magnetic_order": "none", "formation_energy_with_spin_orbit_eV_per_atom": -1.15, "band_gap_with_spin_orbit_eV": 0.0, "states_at_fermi_level_with_spin_orbit_per_eV_per_atom": 0.06, "dimensions_of_bonding": 3, "is_polar": true, "nearest_neighbours_Å": {"Sb–Se": 2.69, "Bi–Se": 2.85, "Sr–Se": 3.09}, "neighbours": {"Sr1": "8 Se (6 at 3.09 to 3.25 and 2 at 3.73 Å)", "Sr2": "8 Se at 3.20 to 3.55 Å", "Bi": "6 Se (1 at 2.85, 3 at 2.93 and 2 at 3.05 Å) [BiSe₆ octahedron, angles 85 to 97°]", "Sb": "5 Se (4 at 2.69 to 2.76 and 1 at 3.17 Å)", "Se1": "2 Sb at 2.76 Å, 1 Bi at 2.93 Å and 2 Sr at 3.25 and 3.32 Å", "Se2": "2 Bi at 2.93 Å and 3 Sr (1 at 3.09 and 2 at 3.28 Å)", "Se3": "1 Sb at 2.69 Å, 2 Bi at 3.05 Å and 3 Sr (1 at 3.55 and 2 at 3.73 Å)", "Se4": "1 Bi at 2.85 Å, 1 Sb at 3.17 Å and 4 Sr (2 at 3.24 and 2 at 3.27 Å)", "Se5": "1 Sb at 2.72 Å and 4 Sr (2 at 3.13 and 2 at 3.20 Å)"}, "shortest_distances_of_other_pairs_Å": {"Bi–Sb": 3.99}, "lowest_mixture_of_other_formulas": [{"formula": "Sr3Sb4Se9", "space_group": "Pna2_1", "share_of_atoms": 0.444, "formation_energy_eV_per_atom": -1.088, "structure_is_by_analogy": true}, {"formula": "Sr4Bi6Se13", "space_group": "P2_1/m", "share_of_atoms": 0.426, "formation_energy_eV_per_atom": -1.122, "structure_is_from": "the Materials Project"}, {"formula": "SrSe", "space_group": "Fm-3m", "share_of_atoms": 0.13, "formation_energy_eV_per_atom": -2.388, "structure_is_from": "the Materials Project"}], "energy_above_that_mixture_meV_per_atom": 89}, "structure": {"cell": {"a": 4.278, "b": 18.26, "c": 13.35}, "sites": [["Sr", "4a", 0, 0.1019, 0], ["Sr", "4a", 0, 0.1317, 0.3644], ["Bi", "4a", 0, 0.2189, 0.644], ["Sb", "4a", 0, 0.4568, 0.2221], ["Se", "4a", 0, 0.0624, 0.5945], ["Se", "4a", 0, 0.2712, 0.9946], ["Se", "4a", 0, 0.3201, 0.2979], ["Se", "4a", 0, 0.3726, 0.6792], ["Se", "4a", 0, 0.4934, 0.914]], "relaxed_in": "r²SCAN+rVV10", "before_relaxation": {"source": "a calculated one from the Alexandria database", "space_group": "Cmc2_1", "cell": {"a": 4.327, "b": 18.311, "c": 13.774}, "sites": [["Sr", "4a", 0, 0.0988, 0], ["Sr", "4a", 0, 0.1303, 0.3544], ["Bi", "4a", 0, 0.2221, 0.6269], ["Sb", "4a", 0, 0.453, 0.2106], ["Se", "4a", 0, 0.0641, 0.5839], ["Se", "4a", 0, 0.2678, 0.9772], ["Se", "4a", 0, 0.3123, 0.2726], ["Se", "4a", 0, 0.3767, 0.6715], ["Se", "4a", 0, 0.498, 0.9003]]}}, "notes_on_the_results": {"notes": ["With a gap as narrow as this crystal's, r²SCAN+rVV10 can put the wrong valley lowest, as it does in Ge.", "Through its 8 Se, Sr1 shares faces with 3 Sr, edges with 3 Sr, 3 Bi and 4 Sb, and corners with 4 Sr and 3 Bi. Through its 8 Se, Sr2 shares faces with 3 Sr and 1 Bi, edges with 3 Sr, 2 Bi and 2 Sb, and corners with 4 Sr, 2 Bi and 3 Sb. Through its 6 Se, Bi shares a face with 1 Sr, edges with 5 Sr, 2 Bi and 2 Sb, and corners with 5 Sr and 1 Sb. Through its 5 Se, Sb shares edges with 6 Sr and 2 Bi, and corners with 3 Sr, 1 Bi and 2 Sb (Sb–Se–Sb 102°).", "The formation energy is relative to fcc Sr (ferromagnetic in r²SCAN+rVV10, unlike the real metal; the moments lower that metal by about 8 meV per Sr atom), rhombohedral Bi, rhombohedral Sb and trigonal Se.", "No moments survive from a start with parallel spins.", "The band gap is indirect, from the zone-boundary point k = (0.5, 0.5, 0) to the zone-boundary point k = (0, 1, 0). The least direct gap lies at the zone-boundary point k = (0.5, 0.5, 0). Here k is in the reciprocal axes of the conventional cell.", "With spin–orbit coupling it has no gap, as the valence and conduction bands overlap by at least 0.19 eV."], "on_the_method": {"known_error": "On compounds with a large volume per atom in our tests, it missed measured formation enthalpies by 0.06 eV per atom and volumes by 1.7% on average. Its competing phases and elements may have used any of our builds. Put on one zero, their energies agreed within 0.13 meV per atom in nine of ten, but about one magnetic run in fifty ended in another state."}}, "run_times": {"relaxation_and_ground_state": ["The learned potential PET-MAD, first guess at the structure, which DFT may not use (18 atoms): 11 s on 4 vCPUs (AMD EPYC).", "r²SCAN+rVV10 single point, 4 runs (18 atoms): from 30 s (24 k-points) to 75 s (24 k-points, spin-polarised, light settings) on 4 vCPUs (Intel Xeon), summing to 3.3 min.", "r²SCAN+rVV10 single point (18 atoms, 80 k-points): 26 s on 16 vCPUs (Intel Xeon).", "r²SCAN+rVV10 relaxation (18 atoms, 40 k-points, 8 steps): 18 s on 16 vCPUs (AMD EPYC).", "r²SCAN+rVV10 single point with band energies, 2 runs (18 atoms, 80 k-points): 12 s (bands at 10 k-points) and 23 s (bands at 69 k-points) on 16 vCPUs (AMD EPYC).", "r²SCAN+rVV10+SOC single point with band energies (18 atoms, 24 k-points, bands at 12 k-points): 65 s on 16 vCPUs (Intel Xeon).", "r²SCAN+rVV10+SOC single point with density of states (18 atoms, 60 k-points, 480-point k-mesh for the density of states): 87 s on 16 vCPUs (AMD EPYC).", "Together these used 76 vCPU-minutes."]}}